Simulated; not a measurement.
{"formula": "VCr6Mn2", "space_group": "C2/m", "property": "Bader charges", "method": {"name": "r²SCAN, with Bader's analysis of the density", "program": "our DFT code", "known_error": "In our tests on over 100 crystals, our DFT code's and VASP's mean charges of an element differed by 0.01 e in the median, and by about 0.3 e at most, in perchlorates, where our DFT code's match a calculation with all the electrons."}, "notes": ["Sites are numbered by element in the order of the structure's list, and are given only where an element's atoms differ by 0.05 e or more.", "A Bader charge is not an oxidation state: in a salt it's usually smaller, and in an alloy it also counts how the atoms share the space.", "Our own script averages the atoms' charges, and gives any maximum of the density on a bond between two like atoms of a non-metal or metalloid to those atoms.", "Electrons between the atoms, as in an electride, count as an atom's unless the density has a maximum there.", "The remaining notes are on the crystal's structure and ground state.", "r²SCAN puts the magnetic metals Cr, Fe and Co too low in energy beside many of their compounds, so one that has been made can seem unstable, most of all where that element is among its competing phases.", "r²SCAN can give a metal moments that are too large, or that the real one lacks, and can choose the wrong order.", "r²SCAN's large moments on Cr made several metals' volumes over 5% too large in our tests."], "structure": {"cell": {"a": 9.403, "b": 2.958, "c": 9.23, "beta": 112.69}, "sites": [["V", "2a", 0, 0, 0], ["Cr", "4i", 0.0027, 0, 0.6788], ["Cr", "4i", 0.3357, 0, 0.4574], ["Cr", "4i", 0.3352, 0, 0.1024], ["Mn", "4i", 0.3326, 0, 0.7699]], "relaxed_in": "r²SCAN", "starting_structure": "a calculated one from the Alexandria database"}, "values": {"mean_charges_e": {"V": 0.51, "Cr": 0.0, "Mn": -0.25}, "charges_of_unlike_sites_e": {"Cr1": 0.04, "Cr2": 0.05, "Cr3": -0.09}, "mean_basin_volumes_Å3": {"V": 11.7, "Cr": 13.2, "Mn": 13.8}}, "ground_state": {"method": "r²SCAN", "program": "our DFT code", "energy_above_hull_meV_per_atom": 273, "magnetic_order": "antiferromagnetic"}, "run_times": {"this_property": ["Our DFT code, r²SCAN single point with Bader charges (9 atoms, 864 k-points, spin-polarised): 2.0 min on 16 vCPUs (AMD EPYC)."]}}